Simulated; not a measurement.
{"formula": "Cs2CdGe3Se8", "space_group": "P2_12_12_1", "property": "relaxed structure and ground state", "method": {"name": "rVV10", "program": "VASP 6.6.1", "in_general": "The crystal is relaxed with density functional theory in VASP, a plane-wave PAW code, using rVV10, a nonlocal van der Waals functional, with spin. DFT starts from a learned potential's guess (PET-MAD or PET-OMat) where that lies near the starting structure, and from the starting structure too where the guess goes far. A few collinear magnetic orders are tried wherever a moment survives, and the relaxation keeps the starting symmetry unless such an order lowers it. All this is at 0 K, for perfectly ordered crystals, without zero-point energy, spin–orbit coupling or a Hubbard U. VASP gives the energies, forces and stresses, and our own optimiser moves the atoms and the cell, with the stress corrected for the finite cutoff."}, "structure": {"cell": {"a": 7.789, "b": 12.528, "c": 18.173}, "sites": [["Cs", "4a", 0.2324, 0.1851, 0.3451], ["Cs", "4a", 0.2449, 0.1164, 0.9507], ["Cd", "4a", 0.0171, 0.0027, 0.6533], ["Ge", "4a", 0.015, 0.5276, 0.3455], ["Ge", "4a", 0.2384, 0.5545, 0.6746], ["Ge", "4a", 0.2415, 0.569, 0.0172], ["Se", "4a", 0.0116, 0.9089, 0.2642], ["Se", "4a", -0.004, 0.3946, 0.447], ["Se", "4a", 0.0112, 0.1311, 0.7728], ["Se", "4a", 0.0194, 0.1329, 0.5346], ["Se", "4a", 0.2197, 0.3631, 0.6426], ["Se", "4a", 0.2284, 0.1417, 0.1502], ["Se", "4a", 0.2316, 0.3775, 0.048], ["Se", "4a", 0.2402, 0.361, 0.8397]], "relaxed_in": "rVV10", "starting_structure": "a measured one from the Crystallography Open Database", "before_relaxation": {"space_group": "P2_12_12_1", "cell": {"a": 7.705, "b": 12.682, "c": 17.821}, "sites": [["Cs", "4a", 0.2319, 0.1877, 0.3469], ["Cs", "4a", 0.2455, 0.1227, 0.9483], ["Cd", "4a", 0.0206, 0.0009, 0.6529], ["Ge", "4a", 0.0205, 0.527, 0.3455], ["Ge", "4a", 0.2355, 0.5508, 0.6759], ["Ge", "4a", 0.2397, 0.5618, 0.0166], ["Se", "4a", 0.002, 0.9136, 0.2626], ["Se", "4a", 0.0029, 0.4026, 0.4477], ["Se", "4a", 0.0079, 0.1244, 0.7716], ["Se", "4a", 0.0149, 0.1254, 0.5337], ["Se", "4a", 0.2187, 0.3691, 0.6398], ["Se", "4a", 0.2219, 0.1349, 0.1502], ["Se", "4a", 0.2316, 0.3803, 0.0514], ["Se", "4a", 0.2381, 0.3667, 0.8421]]}}, "values": {"volume_Å3_per_atom": 31.67, "density_g_per_cm3": 4.6, "formation_energy_eV_per_atom": -0.612, "band_gap_eV": 1.02, "least_direct_gap_eV": 1.04, "magnetic_order": "none"}, "measured": ["Measured at an unlisted temperature: a = 7.705 Å, b = 12.682 Å and c = 17.821 Å (Morris et al., Chemistry of Materials, 2013; COD 4001810). The relaxed volume is 1.8% larger. In the measured cell, the relaxed fractional coordinates put every atom within 0.12 Å of its measured place."], "notes_on_the_results": {"notes": ["Relaxed Cs₂CdGe₃Se₈: space group P2_12_12_1, 56 atoms in the primitive cell, 31.67 Å³ per atom, 4.60 g/cm³", "Neighbours: Cs1 has 10 Se at 3.58 to 4.41 Å, 1 Cs at 4.24 Å and 5 Ge at 4.39 to 4.69 Å [1 more Se at 4.63 Å]. Cs2 has 9 Se at 3.64 to 4.00 Å. Cd has 4 Se (2 at 2.68, 1 at 2.70 and 1 at 2.71 Å) [CdSe₄ tetrahedron, angles 96 to 116°]. Ge1, Ge2 and Ge3 have 4 Se at 2.37 to 2.50 Å [GeSe₄ tetrahedron, angles 97 to 118°]. Se1 and Se7 have 2 Ge at 2.44 to 2.50 Å (83 to 100° apart) and 3 Cs at 3.72 to 4.13 Å. Se2 has 2 Ge at 2.45 and 2.49 Å (102° apart) and 3 Cs (1 at 3.70, 1 at 3.83 and 1 at 4.41 Å). Se3 and Se6 have 1 Ge at 2.37 to 2.38 Å, 1 Cd at 2.68 to 2.70 Å (Ge–Se–Cd 96 to 101°) and 2 Cs at 3.58 to 3.82 Å. Se4 has 1 Ge at 2.38 Å, 1 Cd at 2.71 Å (Ge–Se–Cd 96°) and 3 Cs (1 at 3.87, 1 at 3.88 and 1 at 3.93 Å). Se5 has 2 Ge at 2.45 and 2.47 Å (83° apart) and 2 Cs at 3.85 and 4.04 Å. Se8 has 1 Ge at 2.37 Å, 1 Cd at 2.68 Å (Ge–Se–Cd 102°) and 1 Cs at 3.67 Å. The shortest Ge–Ge distance is 3.26 Å and Cd–Ge 3.76 Å.", "Formation energy: −0.612 eV per atom, from bcc Cs (space group Im-3m), hcp Cd (space group P6_3/mmc), Ge (space group Fd-3m) and trigonal Se (space group P3_121).", "Magnetism: no moments survive from a start with parallel spins.", "Band gap (rVV10): 1.02 eV, indirect, from a point near k = (0, 0.33, 0) to Γ. At their nearest, the two edges' k-points lie 0.17 Å⁻¹ apart. The least direct gap is 1.04 eV, at Γ. Here k is in the reciprocal axes of the conventional cell."]}, "run_times": {"this_calculation": ["The learned potential PET-MAD, first guess at the structure, which DFT may not use (56 atoms): 22 s on 4 vCPUs (AMD EPYC).", "VASP, rVV10 single point, 2 runs (56 atoms): 11 min (4 k-points, spin-polarised, light settings) and 18 min (12 k-points) on 32 vCPUs (AMD EPYC).", "The learned potential PET-OMat, finite-difference Hessian to precondition DFT's relaxation (56 atoms): 21 s on 4 vCPUs (AMD EPYC).", "VASP, rVV10 relaxation (56 atoms, 4 k-points, 7 steps): 47 min on 32 vCPUs (Intel Xeon).", "VASP, rVV10 single point with band energies (56 atoms, 6 k-points, bands at 39 k-points): 58 min on 32 vCPUs (AMD EPYC).", "Together these used 71 vCPU-hours."]}}